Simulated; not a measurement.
{"formula": "Sr2RuO5", "space_group": "Pnma", "property": "relaxed structure and formation energy", "method": {"name": "r²SCAN", "program": "dft", "known_error": "On oxides and halides in our tests, it missed measured formation enthalpies by 0.07 eV per atom and volumes by 1% on average. Its competing phases and elements may have used any of our builds. Put on one zero, their energies agreed within 0.13 meV per atom in nine of ten, but about one magnetic run in fifty ended in another state."}, "notes": ["The hull is built from a list of measured and predicted phases of these elements, in the same method. Most of those were relaxed by a learned potential and then loosely by DFT, which in a few left the potential's cell as it was.", "In our tests the cohesive energies of 22 transition metals missed by 0.4 eV per atom on average, and a compound carries its elements' errors in proportion.", "A label such as Sr1 counts that element's sites, in the structure's order.", "The formation energy is relative to fcc Sr (ferromagnetic in r²SCAN, unlike the real metal; the moments lower that metal by about 8 meV per Sr atom), hcp Ru and O₂ molecules.", "Our list of phases has no other structure of this formula, so none was compared.", "Its gap is called direct or indirect in the zone of the magnetic cell, which is twice as large as the crystal's primitive cell and folds its bands.", "The calculation leaves out spin–orbit coupling, which is strong on Ru, and can change or remove the moments, and with them the order and any gap.", "r²SCAN can choose the wrong magnetic order, or give one to a crystal that really has none."], "caution": "Some of these results are doubtful; see the notes after them.", "values": {"formation_energy_eV_per_atom": -2.162, "energy_above_hull_meV_per_atom": 14, "cohesive_energy_eV_per_atom": 5.17, "band_gap_eV": 0.26, "gap_is_direct": false, "least_direct_gap_eV": 0.28, "density_g_per_cm3": 5.57, "volume_Å3_per_atom": 13.27, "magnetic_order": "antiferromagnetic", "kind_of_order_is_decided_in_this_method": true, "net_moment_μB_per_formula_unit": 0.0, "dimensions_of_bonding": 3, "is_polar": false, "nearest_neighbours_Å": {"Ru–O": 1.84, "Sr–O": 2.45}, "neighbours": {"Sr1": "10 O at 2.45 to 2.82 Å", "Sr2": "10 O at 2.58 to 2.79 Å", "Ru": "6 O (3 at 1.84, 1 at 1.90 and 2 at 2.05 Å) [RuO₆ octahedron, uneven bonds, angles 83 to 97°]", "O1": "2 Ru at 2.05 Å (180° apart) and 4 Sr (2 at 2.64 and 2 at 2.76 Å)", "O2": "1 Ru at 1.90 Å and 4 Sr (1 at 2.45, 1 at 2.47 and 2 at 2.79 Å)", "O3 and O4": "1 Ru at 1.84 Å and 4 Sr at 2.58 to 2.82 Å"}, "shortest_distances_of_other_pairs_Å": {"Sr–Ru": 3.31, "Sr–Sr": 3.66}, "lowest_mixture_of_other_formulas": [{"formula": "Sr4Ru2O9", "space_group": "P321", "share_of_atoms": 0.938, "formation_energy_eV_per_atom": -2.319, "structure_is_from": "the Materials Project"}, {"formula": "O2", "space_group": "C2/m", "share_of_atoms": 0.062, "formation_energy_eV_per_atom": -0.028, "structure_is_from": "the Materials Project"}], "energy_above_that_mixture_meV_per_atom": 14}, "structure": {"cell": {"a": 7.058, "b": 5.542, "c": 10.857}, "sites": [["Sr", "4c", 0.0351, 0.25, 0.2062], ["Sr", "4c", 0.3136, 0.25, 0.9167], ["Ru", "4c", 0.3091, 0.25, 0.5638], ["O", "4a", 0, 0, 0], ["O", "4c", 0.2266, 0.25, 0.3971], ["O", "4c", 0.4657, 0.25, 0.6987], ["O", "8d", 0.1504, 0.0056, 0.6144]], "relaxed_in": "r²SCAN", "before_relaxation": {"source": "a calculated one from the Alexandria database", "space_group": "Pnma", "cell": {"a": 7.242, "b": 5.502, "c": 11.088}, "sites": [["Sr", "4c", 0.0206, 0.25, 0.2119], ["Sr", "4c", 0.3241, 0.25, 0.9166], ["Ru", "4c", 0.3176, 0.25, 0.562], ["O", "4a", 0, 0, 0], ["O", "4c", 0.2175, 0.25, 0.3949], ["O", "4c", 0.4593, 0.25, 0.7063], ["O", "8d", 0.1615, 0.0009, 0.612]]}}, "notes_on_the_results": {"notes": ["A learned potential took the relaxation's first steps, and DFT finished it. Its relaxation looked for no distortion of lower symmetry, except any that an order of spins or orbitals brings. A separate calculation of its harmonic phonons, in the same method, gave an imaginary mode. That may mean that the crystal would distort at 0 K, but in a metal or a magnet it can also be only an error of that calculation. These values are for the structure as given.", "Through its 10 O, Sr1 shares faces with 7 Sr and 3 Ru, an edge with 1 Sr, and corners with 6 Sr and 3 Ru. Through its 10 O, Sr2 shares faces with 5 Sr and 3 Ru, edges with 3 Sr and 1 Ru, and corners with 8 Sr and 1 Ru. Through its 6 O, Ru shares faces with 6 Sr, an edge with 1 Sr, and corners with 4 Sr and 2 Ru (Ru–O–Ru 180°).", "In its magnetic order, a distortion shifts atoms by up to 0.01 Å, which is averaged out in the structure that is given.", "Without a U, the gap in r²SCAN of a compound with moments on an open d shell can be several times too narrow."]}, "run_times": {"relaxation_and_ground_state": ["The learned potential PET-MAD, first guess at the structure, which DFT may not use (32 atoms): 11 s on 4 vCPUs (AMD EPYC).", "r²SCAN single point (32 atoms, 24 k-points, spin-polarised): 36 s on 4 vCPUs (AMD EPYC).", "r²SCAN single point, 20 runs: from 9 s (32 atoms, 72 k-points, light settings) to 67 s (64 atoms, 45 k-points, spin-polarised, light settings) on 16 vCPUs (AMD EPYC), summing to 10 min.", "r²SCAN relaxation, 5 runs (spin-polarised): from 61 s (32 atoms, 108 k-points, 8 steps) to 3.1 min (64 atoms, 54 k-points, 14 steps) on 16 vCPUs (AMD EPYC), summing to 10 min.", "r²SCAN single point with band energies, 2 runs (64 atoms, 54 k-points, spin-polarised): 1.9 min (bands at 26 k-points) and 3.0 min (bands at 72 k-points) on 16 vCPUs (AMD EPYC).", "Together these used 6.9 vCPU-hours."]}}